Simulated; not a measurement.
{"title": "The residual resistivity of amorphous W72B18N10", "composition, at.%": {"W": 72.1, "B": 17.9, "N": 10.0}, "series": ["The residual resistivity of amorphous W–B–N with W:B about 4:1", "The residual resistivity of amorphous W–B–N with about 10 at.% N"], "method": "The Kubo–Greenwood formula, summed by our own script on the levels and velocities of plane-wave PAW DFT in VASP 6.6.1, in r²SCAN, PBEsol and LDA, all on structures that PBEsol relaxed at 520 eV on 2×2×2 k-points. Each method has one self-consistent run on each cell, on 8 other inequivalent k-points, at 400 eV, with a Gaussian smearing of 0.1 eV and the PBE PAW datasets B, N and W. The runs have no spin, and no moments were tried. A periodic cell conducts perfectly by itself, so each one's conductivity, as a mean over directions, was summed with an added scattering rate η of 0.1 to 0.5 eV (a Lorentzian's half width), and fitted to 1/(ρ + aη) + cη. The result is the cells' mean ρ, and the extrapolation is our own. The atoms are at rest, so it leaves out phonons, as well as grain boundaries, surfaces, spin–orbit coupling and localisation beyond the cell.", "structures found by": "Three glasses of 140 atoms in a cube were quenched on the learned potential PET-MAD-XS, which has no spin, with every mass set to 40 u. Each random packing was held at 4200 K for 4 ps, cooled to 1260 K at a fixed volume, in 20 ps, and then further at zero pressure. The learned potential PET-MAD relaxed its atoms, and PBEsol then relaxed those and its volume. That is a far faster quench than any real one, and a deposited film may be less dense, differently ordered, partly crystalline or of several phases.", "our tests": "We haven't tested the size of the glass's cell, or the speed of its quench.", "lab check": "This method missed its lab check on glasses. r²SCAN (or PBEsol, for one with moments) was off by a factor of 1.5 on average, where our limit for passing is 1.35, against the measured resistivities of 14 amorphous alloys of transition metals with Si, Al or N. It was too low for 12 of them, and sevenfold too low for the richest in Si. It also put two of Ti with Si in the wrong order, among three pairs that differ only in composition. All were of two elements, only one had N, and none had Cu, Ru, Rh, Ir, B, C, O or two transition metals.", "results": {"r²SCAN": {"the residual resistivity, in µΩ·cm": 163, "the same from each cell alone, µΩ·cm": [158, 171, 161], "the same from η of 0.2 to 0.6 eV, µΩ·cm": 162, "states at the Fermi level, per eV and atom": 0.47}, "PBEsol": {"the residual resistivity, in µΩ·cm": 157, "the same from each cell alone, µΩ·cm": [151, 164, 156], "the same from η of 0.2 to 0.6 eV, µΩ·cm": 155, "states at the Fermi level, per eV and atom": 0.51}, "LDA": {"the residual resistivity, in µΩ·cm": 155, "the same from each cell alone, µΩ·cm": [149, 162, 154], "the same from η of 0.2 to 0.6 eV, µΩ·cm": 153, "states at the Fermi level, per eV and atom": 0.51}}, "the methods' range, as % of their mean": 5, "each element's rough share of the states at the Fermi level within the atoms' spheres, in r²SCAN, %": {"W": 96, "B": 2, "N": 2}, "the relaxed cells, in PBEsol": {"density, g/cm³": 17.2, "shortest and typical distance from an atom of the first element to the nearest of the second, Å": {"N–N": [2.48, 3.06], "N–B": [2.39, 2.96], "N–W": [1.96, 2.03], "B–B": [1.69, 2.19], "B–W": [2.09, 2.23], "W–W": [2.48, 2.64]}}, "the first cell": {"vectors, Å": [[12.259, 0.0, 0.0], [0.0, 12.259, 0.0], [0.0, 0.0, 12.259]], "atoms, Å": [["B", 4.87, 11.28, 0.38], ["B", 5.68, 4.44, 10.91], ["B", 8.77, 3.88, 0.96], ["B", 6.67, 7.29, 3.05], ["B", 1.3, 6.0, 1.94], ["B", 3.58, 11.24, 1.51], ["B", 11.64, 0.32, 0.27], ["B", 3.79, 8.58, 2.31], ["B", 7.82, 4.05, 6.97], ["B", 4.18, 8.22, 11.52], ["B", 0.03, 8.45, 6.53], ["B", 1.9, 3.26, 4.48], ["B", 1.82, 9.67, 4.47], ["B", 6.18, 5.81, 11.96], ["B", 9.78, 8.78, 4.6], ["B", 1.6, 8.42, 5.62], ["B", 2.97, 0.29, 3.95], ["B", 0.98, 4.67, 4.63], ["B", 6.69, 0.23, 6.73], ["B", 5.67, 7.4, 11.25], ["B", 2.62, 11.98, 7.03], ["B", 7.25, 8.24, 1.65], ["B", 5.09, 1.77, 8.96], ["B", 2.74, 3.21, 0.99], ["B", 3.86, 2.82, 2.25], ["N", 2.6, 4.32, 10.35], ["N", 11.17, 4.54, 2.05], ["N", 6.47, 10.06, 10.03], ["N", 6.52, 4.08, 2.66], ["N", 7.2, 7.04, 6.52], ["N", 8.96, 9.55, 11.1], ["N", 5.68, 1.91, 1.0], ["N", 9.01, 0.69, 9.98], ["N", 3.87, 8.41, 7.56], ["N", 8.08, 7.36, 9.4], ["N", 12.11, 1.96, 6.2], ["N", 9.91, 5.81, 4.52], ["N", 3.72, 6.3, 4.02], ["N", 5.17, 4.1, 5.42], ["W", 5.77, 2.5, 6.81], ["W", 8.33, 8.79, 6.45], ["W", 5.5, 5.46, 3.71], ["W", 0.88, 10.62, 6.38], ["W", 7.62, 11.76, 2.95], ["W", 3.45, 9.92, 6.21], ["W", 11.73, 2.9, 4.41], ["W", 7.74, 9.19, 3.76], ["W", 10.65, 2.77, 1.01], ["W", 1.76, 9.6, 2.12], ["W", 0.64, 9.44, 11.7], ["W", 11.7, 0.94, 2.51], ["W", 9.47, 4.3, 3.16], ["W", 6.41, 6.2, 9.61], ["W", 0.75, 11.48, 3.78], ["W", 6.75, 3.62, 8.98], ["W", 7.94, 4.54, 11.35], ["W", 0.8, 6.33, 6.13], ["W", 8.56, 11.56, 5.69], ["W", 9.22, 3.62, 8.95], ["W", 10.12, 10.89, 3.65], ["W", 10.63, 10.98, 11.11], ["W", 9.69, 8.02, 2.34], ["W", 1.43, 11.88, 1.04], ["W", 11.04, 2.23, 7.96], ["W", 6.05, 9.46, 11.93], ["W", 4.05, 6.59, 8.49], ["W", 9.33, 1.61, 3.88], ["W", 1.6, 1.14, 5.48], ["W", 7.31, 3.7, 4.73], ["W", 5.29, 11.85, 10.46], ["W", 8.02, 11.31, 10.72], ["W", 3.17, 10.28, 11.7], ["W", 9.86, 4.28, 5.97], ["W", 4.33, 0.31, 5.58], ["W", 10.19, 5.7, 0.67], ["W", 11.4, 10.35, 1.52], ["W", 10.55, 7.06, 6.03], ["W", 8.03, 6.5, 4.7], ["W", 6.09, 10.56, 5.36], ["W", 3.29, 4.49, 6.52], ["W", 7.54, 2.36, 2.05], ["W", 12.06, 10.14, 8.98], ["W", 7.05, 10.56, 8.13], ["W", 10.46, 8.34, 11.77], ["W", 4.99, 8.15, 4.12], ["W", 0.94, 2.13, 0.09], ["W", 9.89, 12.01, 8.35], ["W", 1.51, 4.78, 11.95], ["W", 4.92, 0.65, 2.69], ["W", 2.1, 7.45, 3.55], ["W", 3.17, 1.17, 10.05], ["W", 3.94, 5.85, 11.21], ["W", 0.82, 3.65, 6.74], ["W", 2.56, 10.8, 9.01], ["W", 6.7, 1.14, 4.63], ["W", 4.71, 9.2, 9.36], ["W", 7.87, 7.37, 11.91], ["W", 9.52, 0.22, 1.09], ["W", 5.95, 5.43, 6.77], ["W", 11.4, 5.05, 8.22], ["W", 8.57, 9.98, 0.93], ["W", 7.58, 5.69, 1.75], ["W", 11.06, 0.34, 5.66], ["W", 0.94, 12.17, 10.76], ["W", 6.71, 0.17, 0.5], ["W", 8.52, 1.86, 6.7], ["W", 8.61, 6.12, 7.71], ["W", 11.23, 3.97, 10.82], ["W", 11.62, 7.6, 8.63], ["W", 3.32, 5.16, 2.07], ["W", 1.85, 8.39, 7.87], ["W", 7.29, 1.01, 8.87], ["W", 5.7, 10.12, 2.11], ["W", 11.99, 8.76, 4.2], ["W", 3.11, 2.03, 7.49], ["W", 11.75, 5.93, 3.57], ["W", 10.93, 1.39, 10.57], ["W", 5.21, 7.2, 1.24], ["W", 5.71, 2.24, 11.13], ["W", 4.07, 2.69, 4.47], ["W", 1.65, 5.58, 8.92], ["W", 9.66, 6.21, 10.16], ["W", 2.49, 7.48, 0.69], ["W", 3.44, 7.05, 5.93], ["W", 2.02, 1.72, 2.74], ["W", 0.81, 3.87, 2.24], ["W", 5.76, 8.38, 6.91], ["W", 4.79, 11.98, 7.95], ["W", 4.14, 3.93, 9.13], ["W", 12.17, 7.65, 1.52], ["W", 0.01, 6.61, 11.08], ["W", 0.73, 0.45, 8.19], ["W", 2.21, 7.96, 10.34], ["W", 9.29, 8.98, 9.05], ["W", 5.39, 4.05, 0.92], ["W", 1.13, 2.86, 9.6], ["W", 3.69, 10.53, 3.66], ["W", 8.49, 2.01, 11.49], ["W", 10.6, 9.91, 6.58], ["W", 3.66, 1.1, 0.37]]}, "run_times": ["melting and quenching, on the learned potential PET-MAD-XS, 3 runs (140 atoms): 1,205 to 1,219 s each on 4 vCPUs (AMD EPYC).", "relaxations with the learned potential PET-MAD, and not DFT, 3 runs (140 atoms): 37 to 55 s each on 4 vCPUs (AMD EPYC).", "PBEsol relaxation, in VASP, 8 runs (140 atoms): 469 to 2,489 s each on 32 vCPUs (AMD EPYC, Intel Xeon).", "r²SCAN single point with optical matrix elements, in VASP, 3 runs (140 atoms): 648 to 1,414 s each on 32 vCPUs (AMD EPYC, Intel Xeon).", "PBEsol single point with optical matrix elements, in VASP, 3 runs (140 atoms): 426 to 677 s each on 32 vCPUs (AMD EPYC, Intel Xeon).", "LDA single point with optical matrix elements, in VASP, 3 runs (140 atoms): 551 to 870 s each on 32 vCPUs (AMD EPYC)."]}